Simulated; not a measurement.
{"formula": "PdAg", "space_group": "Pmmn", "property": "plasma frequency and Fermi velocity", "method": {"name": "r²SCAN", "program": "The DFT code and BoltzTraP2 26.3.1", "known_error": "In our tests on 28 metals, its plasma frequencies missed the measured ones by 13% in the median and were mostly too high, most of all in the magnets Fe and FeSn, at 1.7 and 2.6 times the measured."}, "notes": ["BoltzTraP2 interpolated the bands from 1287 irreducible k-points. The sums over the Fermi surface are at 300 K, without spin–orbit coupling. The plasma frequency is Drude's, unscreened. All electrons are taken to have one mean free path λ, which isn't calculated. Correlations that make electrons heavier are left out."], "structure": {"origin_choice": 2, "cell": {"a": 2.826, "b": 4.008, "c": 5.649}, "sites": [["Pd", "2a", 0.25, 0.25, 0.1216], ["Ag", "2a", 0.25, 0.25, 0.6294]], "relaxed_in": "r²SCAN", "starting_structure": "a calculated one from the Alexandria database"}, "values": {"plasma_frequency_eV": 5.68, "rms_fermi_velocity_1e5_m_per_s": 7.77, "resistivity_times_mean_free_path_1e-16_ohm_m2": 12.5, "lowest_plasma_frequency_eV": 5.55, "highest_plasma_frequency_eV": 5.83, "resistivity_times_mean_free_path_along_best_axis_1e-16_ohm_m2": 10.9, "resistivity_times_mean_free_path_along_worst_axis_1e-16_ohm_m2": 13.8}, "ground_state": {"method": "r²SCAN", "program": "dft", "energy_above_hull_meV_per_atom": 12, "magnetic_order": "none"}, "notes_on_the_results": {"notes": ["The plasma frequency is 5.83 eV along a, 5.66 along c and 5.55 along b, with a root mean square of 5.68. On their own k-mesh, these sums have 0.33 states per eV and atom at the Fermi level.", "The resistivity times λ is 10.9 × 10⁻¹⁶ Ω m² along a, 13.0 along b and 13.8 along c, with a harmonic mean of 12.5.", "The remaining notes are on the crystal's structure and ground state.", "The crystal lies 12 meV per atom above another structure of this formula, one from the Materials Project in space group R-3m."]}, "run_times": {"this_property": ["r²SCAN single point with band energies, 4 runs (4 atoms, 700 k-points): from 14 s (bands at 200 k-points) to 22 s (bands at 320 k-points) on 4 vCPUs (Intel Xeon), summing to 70 s.", "r²SCAN single point with band energies (4 atoms, 700 k-points, bands at 1,287 k-points): 11 s on 16 vCPUs (Intel Xeon).", "BoltzTraP2, band interpolation and Boltzmann transport, 3 runs (4 atoms, 6 bands): from 21 s (520 irreducible k-points) to 30 s (1,287 irreducible k-points) on 4 vCPUs (AMD EPYC), summing to 74 s.", "Together these used 13 vCPU-minutes."]}}